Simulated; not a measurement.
{"formula": "Ca2Mg2Cu", "space_group": "Cmc2_1", "property": "optical response and colour of a metal", "method": {"name": "r²SCAN", "program": "dft", "known_error": "In our tests on 21 metals, its reflectance near 633 nm missed the measured one by 4 percentage points in the median, but by 19 to 28 in copper, TiN and AuAl₂, and in an earlier test by 38 in VN."}, "notes": ["The spectrum is that of independent particles, without local fields or spin–orbit coupling. The free electrons' damping isn't calculated, but taken as 0.1 eV. The transitions between bands are smeared by 0.1 eV, and their lifetimes, which would smooth peaks and dips, are left out.", "A reflectance is a flat surface's at normal incidence, and the colour is that of its mirror reflection in daylight. They and ε are means over polarisations. The film is free-standing and has that mean ε, and the sunlight is AM1.5G. The sphere is far smaller than the wavelength, and a value for a range is a mean over photon energy.", "r²SCAN puts the filled d bands of Cu too high, so any transitions from them begin too low, in a true metal by some tenths of an eV.", "The lowest plasmon is taken as the first energy at which ε₁ rises through zero with an ε₂ under 2, or under 5 if that zero is sharp. The strongest peak of energy loss can lie far higher. Over 8 eV ε₁ often grazes zero, so the plasmon can be many eV wide, and another zero could have counted. Its energy hasn't been tested against measurement."], "structure": {"cell": {"a": 4.403, "b": 10.895, "c": 10.852}, "sites": [["Ca", "4a", 0, 0.0979, 0], ["Ca", "4a", 0, 0.1914, 0.3346], ["Mg", "4a", 0, 0.1789, 0.6399], ["Mg", "4a", 0, 0.4936, 0.2428], ["Cu", "4a", 0, 0.3966, 1.003]], "relaxed_in": "r²SCAN", "starting_structure": "a calculated one from the Alexandria database"}, "values": {"unscreened_plasma_energy_of_free_electrons_eV": 3.79, "least_unscreened_plasma_energy_over_polarisations_eV": 3.01, "polarisation_of_plasmon_and_onset": "along a", "lowest_plasmon_eV": 10.28, "interband_onset_eV": null, "reflectance_percent": {"450 nm": 68, "550 nm": 78, "633 nm": 77, "650 nm": 77}, "permittivity_at_633_nm": {"ε1": -14, "ε2": 9.5}, "interband_ε2": {"0.5 eV": 121, "0.75 eV": 77, "1 eV": 42, "1.25 eV": 25, "1.5 eV": 16, "2 eV": 8.8, "3 eV": 3.8, "5 eV": 2.6}, "plasmonic_quality_−ε1/ε2_at_633_nm": 1.5, "colour_CIELAB": {"L*": 90, "a*": -3, "b*": 7, "C*": 7}, "sunlight_absorbed_by_an_opaque_piece_percent": 23, "daylight_through_a_10_nm_film_percent": 42, "width_of_hyperbolic_range_eV": 0.0, "absorption_of_a_small_sphere_in_water_um2_per_um3": {"400 to 700 nm": 33, "700 to 1350 nm": 3.2}, "mean_interband_ε2_from_800_to_2500_nm": 51}, "ground_state": {"method": "r²SCAN", "program": "dft", "energy_above_hull_meV_per_atom": 67, "magnetic_order": "none"}, "notes_on_the_results": {"notes": ["The free electrons' plasma energy is 3.79 eV (4.4 along a, 3.0 along b and 3.9 along c). The plasmon is given for light polarised along a, where the crystal conducts best. With the transitions between bands, the lowest plasmon lies at 10.28 eV, where that polarisation's ε₁ rises through zero and ε₂, with the free electrons' part, is 0.26.", "For light polarised along a, the ε₂ of the transitions between bands is already over 1 at 0.3 eV, the lowest energy that is looked at, so no onset is given. A clear window, in which it stays under 1 just above the plasmon, is looked for only where the plasmon lies under 5 eV.", "At 633 nm, depending on the polarisation, it reflects 79% along a, 78% along b and 73% along c, a contrast of 6 points.", "The absorption of a small sphere of it in water has no strong, clear peak between 0.5 and 5 eV, but rises to 123 μm² per μm³ by 5 eV. The sphere's plasmon needs ε₁ near −3.5 and a small ε₂.", "From 0.39 eV to 0.64 eV, ε₁ is negative for one polarisation and positive for another. But to count as hyperbolic it has to be larger in size than ε₂ in both, and no such range is 0.05 eV wide. Within that stretch it comes nearest at 0.53 eV, where ε is −60 + 138i along a, 8.0 + 99i along b and −79 + 138i along c."]}, "run_times": {"this_property": ["r²SCAN single point with independent-particle optics (10 atoms, 240 k-points, 60-point k-mesh for the optics, 153 bands, k·p interpolation between the k-points): 2.6 min on 4 vCPUs (Intel Xeon)."]}}